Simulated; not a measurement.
{"material": "amorphous Si₀.₇Mg₀.₃O₁.₇ on GaN", "family": "amorphous insulators on GaN and silicon carbide", "design": {"channel": "GaN", "host": "Si", "guest": "Mg", "share": 0.3, "nitrogen": 0}, "what": "one periodic stack of amorphous Si₀.₇Mg₀.₃O₁.₇ and GaN(0001), with two interfaces", "formula": "Ga120Mg14H18N120O89Si33", "method": "Quenched from the melt with the learned potential PET-MAD, and partly relaxed in r²SCAN with the channel's inner planes held. The barriers use this stack's line-up, HSE06 edges for the channel, and dielectric-dependent PBE0 edges for the vibrating glass. The channel is two mirrored halves, whose backs are capped with hydrogen and face each other across a gap.", "check_against_measurements": {"summary": "Barriers for holes were compared with 18 photoemission values from three groups, mostly of simple oxides on GaN. A change of insulator within one group's values was 0.63 eV off, against 1.03 eV for predicting no change, but among the metal oxides alone it was hardly better than predicting no change. Barriers for electrons failed the same check (1.6 eV off, no better than no change), and oxynitrides, the interface's own dipole and the other properties are unchecked.", "properties": {"barrier for holes": {"bar": "missed, with an error in a change of 0.63 eV, where 0.5 was allowed and predicting no change gives 1.03", "least_change_taken_as_resolved": "0.65 eV"}}, "failed": {"barrier for electrons": "an error in a change of 1.63 eV, against a bar of 0.50 and 1.60 for predicting no change"}}, "known_limit": "Against 12 measured cases on GaN and SiC, ten of this method's conduction edges were within about 0.8 eV, as often high as low. MgO's was about 3 eV too low, and that of an oxide of Al and Ti 1.5 eV too high. So a change in the barrier for electrons between insulators was no better than predicting none.", "caveats": ["By our own rule, a cell is partly crystallised if its cations' strongest Bragg peak is over half a perfect crystal's. Glassy ones have 0.15 to 0.4 of it, and some lie between.", "The hybrid's gaps of these glasses can miss those of real films by about 2 eV either way. Silica's is 9.9 eV against a measured 8.9 (Afanas'ev and Stesmans, 2000), and MgO's barriers on GaN are 2.3 eV for holes and 0.1 for electrons, against a measured 1.2 and 2.8 (Supardan and colleagues, 2019)."], "against_photoemission": "This very pair wasn't compared. In the check's SiO₂ on GaN, the barrier for holes is within 0.1 eV of the median of 2 series of measurements (whose values span 1.2 eV). This design may miss by another amount.", "quench_ps": 13.8, "partly_crystallised": false, "strongest_bragg_peak_of_the_cations": 0.143, "barriers_ev": {"electrons": 3.999, "holes": 1.291}, "r2scan_gap_at_one_k_point_ev": 1.249, "largest_force_left_ev_angstrom": 0.125, "structure_from_learned_potential": {"lattice_angstrom": [[9.567, 5.524, 0.0], [-9.567, 5.524, 0.0], [0.0, 0.0, 47.973]], "sites_fractional": [["Ga", 0.9976, 0.4984, 0.5828], ["Ga", 0.1647, 0.8301, 0.5841], ["Ga", 0.9969, 0.9999, 0.583], ["Ga", 0.1681, 0.3313, 0.5817], ["Ga", 0.3339, 0.6663, 0.5821], ["Ga", 0.328, 0.162, 0.5869], ["Ga", 0.4989, 0.5008, 0.5879], ["Ga", 0.6669, 0.833, 0.5848], ["Ga", 0.5091, 0.0034, 0.5867], ["Ga", 0.6676, 0.3281, 0.5877], ["Ga", 0.8325, 0.665, 0.5843], ["Ga", 0.8349, 0.167, 0.5835], ["N", 0.1664, 0.6657, 0.5705], ["N", 0.3356, 0.9986, 0.5739], ["N", 0.167, 0.1639, 0.5703], ["N", 0.3351, 0.4982, 0.5707], ["N", 0.5013, 0.8348, 0.5714], ["N", 0.4982, 0.3315, 0.5751], ["N", 0.666, 0.6641, 0.572], ["N", 0.8299, 0.9974, 0.5707], ["N", 0.6678, 0.1678, 0.5703], ["N", 0.8294, 0.4969, 0.5717], ["N", 0.9992, 0.8333, 0.5711], ["N", 0.0025, 0.335, 0.5707], ["Ga", 0.1668, 0.6667, 0.53], ["Ga", 0.3346, 0.0004, 0.5318], ["Ga", 0.1673, 0.166, 0.5301], ["Ga", 0.3346, 0.4998, 0.5303], ["Ga", 0.501, 0.8348, 0.5308], ["Ga", 0.5002, 0.3334, 0.5325], ["Ga", 0.6661, 0.6659, 0.5312], ["Ga", 0.8323, 0.9994, 0.5303], ["Ga", 0.6664, 0.1671, 0.5307], ["Ga", 0.8317, 0.4988, 0.5309], ["Ga", 0.9997, 0.8332, 0.5305], ["Ga", 1.0, 0.3334, 0.5301], ["N", 0.0, 0.5, 0.5174], ["N", 0.1667, 0.8333, 0.5174], ["N", 0.0, 0.0, 0.5174], ["N", 0.1667, 0.3333, 0.5174], ["N", 0.3333, 0.6667, 0.5174], ["N", 0.3333, 0.1667, 0.5174], ["N", 0.5, 0.5, 0.5174], ["N", 0.6667, 0.8333, 0.5174], ["N", 0.5, 0.0, 0.5174], ["N", 0.6667, 0.3333, 0.5174], ["N", 0.8333, 0.6667, 0.5174], ["N", 0.8333, 0.1667, 0.5174], ["Ga", 0.0, 0.5, 0.4766], ["Ga", 0.1667, 0.8333, 0.4766], ["Ga", 0.0, 0.0, 0.4766], ["Ga", 0.1667, 0.3333, 0.4766], ["Ga", 0.3333, 0.6667, 0.4766], ["Ga", 0.3333, 0.1667, 0.4766], ["Ga", 0.5, 0.5, 0.4766], ["Ga", 0.6667, 0.8333, 0.4766], ["Ga", 0.5, 0.0, 0.4766], ["Ga", 0.6667, 0.3333, 0.4766], ["Ga", 0.8333, 0.6667, 0.4766], ["Ga", 0.8333, 0.1667, 0.4766], ["N", 0.1667, 0.6667, 0.4632], ["N", 0.3333, 1.0, 0.4632], ["N", 0.1667, 0.1667, 0.4632], ["N", 0.3333, 0.5, 0.4632], ["N", 0.5, 0.8333, 0.4632], ["N", 0.5, 0.3333, 0.4632], ["N", 0.6667, 0.6667, 0.4632], ["N", 0.8333, 1.0, 0.4632], ["N", 0.6667, 0.1667, 0.4632], ["N", 0.8333, 0.5, 0.4632], ["N", 0.0, 0.8333, 0.4632], ["N", 1.0, 0.3333, 0.4632], ["Ga", 0.1667, 0.6667, 0.4224], ["Ga", 0.3333, 1.0, 0.4224], ["Ga", 0.1667, 0.1667, 0.4224], ["Ga", 0.3333, 0.5, 0.4224], ["Ga", 0.5, 0.8333, 0.4224], ["Ga", 0.5, 0.3333, 0.4224], ["Ga", 0.6667, 0.6667, 0.4224], ["Ga", 0.8333, 1.0, 0.4224], ["Ga", 0.6667, 0.1667, 0.4224], ["Ga", 0.8333, 0.5, 0.4224], ["Ga", 0.0, 0.8333, 0.4224], ["Ga", 1.0, 0.3333, 0.4224], ["N", 0.0, 0.5, 0.4091], ["N", 0.1667, 0.8333, 0.4091], ["N", 0.0, 0.0, 0.4091], ["N", 0.1667, 0.3333, 0.4091], ["N", 0.3333, 0.6667, 0.4091], ["N", 0.3333, 0.1667, 0.4091], ["N", 0.5, 0.5, 0.4091], ["N", 0.6667, 0.8333, 0.4091], ["N", 0.5, 0.0, 0.4091], ["N", 0.6667, 0.3333, 0.4091], ["N", 0.8333, 0.6667, 0.4091], ["N", 0.8333, 0.1667, 0.4091], ["Ga", 0.0, 0.5, 0.3683], ["Ga", 0.1667, 0.8333, 0.3683], ["Ga", 0.0, 0.0, 0.3683], ["Ga", 0.1667, 0.3333, 0.3683], ["Ga", 0.3333, 0.6667, 0.3683], ["Ga", 0.3333, 0.1667, 0.3683], ["Ga", 0.5, 0.5, 0.3683], ["Ga", 0.6667, 0.8333, 0.3683], ["Ga", 0.5, 0.0, 0.3683], ["Ga", 0.6667, 0.3333, 0.3683], ["Ga", 0.8333, 0.6667, 0.3683], ["Ga", 0.8333, 0.1667, 0.3683], ["N", 0.1667, 0.6667, 0.355], ["N", 0.3333, 1.0, 0.355], ["N", 0.1667, 0.1667, 0.355], ["N", 0.3333, 0.5, 0.355], ["N", 0.5, 0.8333, 0.355], ["N", 0.5, 0.3333, 0.355], ["N", 0.6667, 0.6667, 0.355], ["N", 0.8333, 1.0, 0.355], ["N", 0.6667, 0.1667, 0.355], ["N", 0.8333, 0.5, 0.355], ["N", 0.0, 0.8333, 0.355], ["N", 1.0, 0.3333, 0.355], ["H", 0.3333, 1.0, 0.3337], ["H", 0.1667, 0.1667, 0.3337], ["H", 0.3333, 0.5, 0.3337], ["H", 0.5, 0.8333, 0.3337], ["H", 0.6667, 0.6667, 0.3337], ["H", 0.6667, 0.1667, 0.3337], ["H", 0.8333, 0.5, 0.3337], ["H", 0.0, 0.8333, 0.3337], ["H", 1.0, 0.3333, 0.3337], ["Ga", 0.0027, 0.5038, 0.9981], ["Ga", 0.1713, 0.8326, 0.0006], ["Ga", 0.9897, 0.9966, 0.996], ["Ga", 0.1652, 0.3334, 0.9999], ["Ga", 0.3295, 0.6648, 0.0025], ["Ga", 0.337, 0.1668, 0.9985], ["Ga", 0.4955, 0.5012, 0.9997], ["Ga", 0.6659, 0.8365, 0.9997], ["Ga", 0.4974, 0.0026, 0.0037], ["Ga", 0.6672, 0.3375, 0.9998], ["Ga", 0.8341, 0.6665, 0.0061], ["Ga", 0.833, 0.1685, 0.0023], ["N", 0.1652, 0.6657, 0.0151], ["N", 0.3321, 0.0011, 0.0146], ["N", 0.1632, 0.1608, 0.0104], ["N", 0.3317, 0.5, 0.015], ["N", 0.4982, 0.8348, 0.0129], ["N", 0.5004, 0.3373, 0.0128], ["N", 0.6665, 0.668, 0.0128], ["N", 0.832, 0.9999, 0.0141], ["N", 0.6635, 0.1689, 0.0136], ["N", 0.8364, 0.5016, 0.0141], ["N", 0.0022, 0.836, 0.0116], ["N", 0.0002, 0.3372, 0.0133], ["Ga", 0.1659, 0.6659, 0.0547], ["Ga", 0.3327, 0.0005, 0.0549], ["Ga", 0.1661, 0.1655, 0.0527], ["Ga", 0.3328, 0.4994, 0.0548], ["Ga", 0.4997, 0.833, 0.0545], ["Ga", 0.4999, 0.3338, 0.0536], ["Ga", 0.665, 0.6664, 0.0545], ["Ga", 0.8341, 0.9999, 0.0542], ["Ga", 0.6668, 0.1675, 0.0547], ["Ga", 0.8346, 0.499, 0.0548], ["Ga", 0.0021, 0.8359, 0.054], ["Ga", 0.0012, 0.3352, 0.0539], ["N", 0.0, 0.5, 0.0675], ["N", 0.1667, 0.8333, 0.0675], ["N", 0.0, 0.0, 0.0675], ["N", 0.1667, 0.3333, 0.0675], ["N", 0.3333, 0.6667, 0.0675], ["N", 0.3333, 0.1667, 0.0675], ["N", 0.5, 0.5, 0.0675], ["N", 0.6667, 0.8333, 0.0675], ["N", 0.5, 0.0, 0.0675], ["N", 0.6667, 0.3333, 0.0675], ["N", 0.8333, 0.6667, 0.0675], ["N", 0.8333, 0.1667, 0.0675], ["Ga", 0.0, 0.5, 0.1083], ["Ga", 0.1667, 0.8333, 0.1083], ["Ga", 0.0, 0.0, 0.1083], ["Ga", 0.1667, 0.3333, 0.1083], ["Ga", 0.3333, 0.6667, 0.1083], ["Ga", 0.3333, 0.1667, 0.1083], ["Ga", 0.5, 0.5, 0.1083], ["Ga", 0.6667, 0.8333, 0.1083], ["Ga", 0.5, 0.0, 0.1083], ["Ga", 0.6667, 0.3333, 0.1083], ["Ga", 0.8333, 0.6667, 0.1083], ["Ga", 0.8333, 0.1667, 0.1083], ["N", 0.1667, 0.6667, 0.1216], ["N", 0.3333, 1.0, 0.1216], ["N", 0.1667, 0.1667, 0.1216], ["N", 0.3333, 0.5, 0.1216], ["N", 0.5, 0.8333, 0.1216], ["N", 0.5, 0.3333, 0.1216], ["N", 0.6667, 0.6667, 0.1216], ["N", 0.8333, 1.0, 0.1216], ["N", 0.6667, 0.1667, 0.1216], ["N", 0.8333, 0.5, 0.1216], ["N", 0.0, 0.8333, 0.1216], ["N", 1.0, 0.3333, 0.1216], ["Ga", 0.1667, 0.6667, 0.1624], ["Ga", 0.3333, 1.0, 0.1624], ["Ga", 0.1667, 0.1667, 0.1624], ["Ga", 0.3333, 0.5, 0.1624], ["Ga", 0.5, 0.8333, 0.1624], ["Ga", 0.5, 0.3333, 0.1624], ["Ga", 0.6667, 0.6667, 0.1624], ["Ga", 0.8333, 1.0, 0.1624], ["Ga", 0.6667, 0.1667, 0.1624], ["Ga", 0.8333, 0.5, 0.1624], ["Ga", 0.0, 0.8333, 0.1624], ["Ga", 1.0, 0.3333, 0.1624], ["N", 0.0, 0.5, 0.1758], ["N", 0.1667, 0.8333, 0.1758], ["N", 0.0, 0.0, 0.1758], ["N", 0.1667, 0.3333, 0.1758], ["N", 0.3333, 0.6667, 0.1758], ["N", 0.3333, 0.1667, 0.1758], ["N", 0.5, 0.5, 0.1758], ["N", 0.6667, 0.8333, 0.1758], ["N", 0.5, 0.0, 0.1758], ["N", 0.6667, 0.3333, 0.1758], ["N", 0.8333, 0.6667, 0.1758], ["N", 0.8333, 0.1667, 0.1758], ["Ga", 0.0, 0.5, 0.2166], ["Ga", 0.1667, 0.8333, 0.2166], ["Ga", 0.0, 0.0, 0.2166], ["Ga", 0.1667, 0.3333, 0.2166], ["Ga", 0.3333, 0.6667, 0.2166], ["Ga", 0.3333, 0.1667, 0.2166], ["Ga", 0.5, 0.5, 0.2166], ["Ga", 0.6667, 0.8333, 0.2166], ["Ga", 0.5, 0.0, 0.2166], ["Ga", 0.6667, 0.3333, 0.2166], ["Ga", 0.8333, 0.6667, 0.2166], ["Ga", 0.8333, 0.1667, 0.2166], ["N", 0.1667, 0.6667, 0.2299], ["N", 0.3333, 1.0, 0.2299], ["N", 0.1667, 0.1667, 0.2299], ["N", 0.3333, 0.5, 0.2299], ["N", 0.5, 0.8333, 0.2299], ["N", 0.5, 0.3333, 0.2299], ["N", 0.6667, 0.6667, 0.2299], ["N", 0.8333, 1.0, 0.2299], ["N", 0.6667, 0.1667, 0.2299], ["N", 0.8333, 0.5, 0.2299], ["N", 0.0, 0.8333, 0.2299], ["N", 1.0, 0.3333, 0.2299], ["H", 0.3333, 1.0, 0.2512], ["H", 0.1667, 0.1667, 0.2512], ["H", 0.3333, 0.5, 0.2512], ["H", 0.5, 0.8333, 0.2512], ["H", 0.6667, 0.6667, 0.2512], ["H", 0.6667, 0.1667, 0.2512], ["H", 0.8333, 0.5, 0.2512], ["H", 0.0, 0.8333, 0.2512], ["H", 1.0, 0.3333, 0.2512], ["O", 0.0501, 0.575, 0.7175], ["O", 0.1417, 0.8213, 0.8564], ["O", 0.9552, 0.736, 0.7795], ["Si", 0.0156, 0.848, 0.8635], ["Si", 0.8308, 0.0178, 0.7864], ["O", 0.6561, 0.8429, 0.9622], ["O", 0.7036, 0.0437, 0.7931], ["O", 0.2429, 0.4744, 0.724], ["O", 0.3019, 0.5677, 0.8646], ["O", 0.7854, 0.2736, 0.9199], ["Si", 0.1839, 0.6835, 0.9493], ["Si", 0.4955, 0.6777, 0.6343], ["O", 0.6516, 0.8036, 0.6235], ["O", 0.5579, 0.0283, 0.6237], ["Si", 0.7459, 0.6955, 0.7139], ["Si", 0.82, 0.7476, 0.7725], ["Si", 0.1854, 0.5562, 0.7052], ["O", 0.668, 0.602, 0.775], ["Si", 0.0686, 0.0473, 0.8193], ["O", 0.8137, 0.436, 0.7773], ["O", 0.612, 0.5413, 0.8855], ["O", 0.1318, 0.7987, 0.6225], ["O", 0.4823, 0.5656, 0.8278], ["O", 0.8329, 0.3942, 0.6891], ["Si", 0.5553, 0.2068, 0.83], ["Si", 0.7263, 0.3784, 0.9312], ["Mg", 0.9651, 0.5902, 0.7565], ["O", 0.9875, 0.5135, 0.8206], ["O", 0.4987, 0.7179, 0.7683], ["O", 0.8679, 0.0761, 0.754], ["Si", 0.3409, 0.1436, 0.7225], ["Si", 0.8232, 0.4609, 0.8112], ["Si", 0.9788, 0.1485, 0.7294], ["O", 0.164, 0.3141, 0.6209], ["Si", 0.9226, 0.556, 0.6959], ["Si", 0.5295, 0.9205, 0.853], ["O", 0.3527, 0.04, 0.912], ["Si", 0.3242, 0.4997, 0.9508], ["O", 0.4746, 0.7216, 0.6654], ["O", 0.7215, 0.289, 0.8199], ["O", 0.752, 0.7486, 0.6834], ["Mg", 0.2131, 0.3996, 0.887], ["O", 0.8611, 0.6709, 0.6234], ["O", 0.7267, 0.1569, 0.6683], ["Si", 0.7377, 0.1321, 0.939], ["O", 0.8267, 0.5971, 0.715], ["O", 0.3633, 0.3, 0.7182], ["Si", 0.995, 0.6559, 0.6342], ["O", 0.014, 0.5273, 0.6217], ["O", 0.0352, 0.9105, 0.6647], ["O", 0.4346, 0.8626, 0.8808], ["O", 0.1328, 0.1759, 0.6669], ["O", 0.5348, 0.3048, 0.8519], ["O", 0.9708, 0.1006, 0.8056], ["O", 0.8829, 0.7213, 0.8787], ["Mg", 0.8376, 0.0791, 0.8817], ["O", 0.4568, 0.1822, 0.8025], ["O", 0.7271, 0.3781, 0.9644], ["O", 0.317, 0.9101, 0.793], ["Mg", 0.8395, 0.8204, 0.6479], ["Si", 0.5322, 0.5953, 0.761], ["O", 0.2244, 0.8293, 0.9648], ["Si", 0.1428, 0.1469, 0.8761], ["O", 0.5013, 0.9525, 0.749], ["Si", 0.2834, 0.3638, 0.7369], ["O", 0.3913, 0.4425, 0.7623], ["O", 0.2635, 0.129, 0.6249], ["O", 0.9315, 0.9511, 0.9593], ["Si", 0.4555, 0.1251, 0.9359], ["O", 0.6886, 0.9686, 0.859], ["Mg", 0.4807, 0.3309, 0.8885], ["O", 0.9703, 0.8984, 0.8353], ["O", 0.0369, 0.5572, 0.9613], ["O", 0.169, 0.1568, 0.8426], ["O", 0.1467, 0.5016, 0.6747], ["O", 0.3224, 0.7154, 0.7068], ["O", 0.9923, 0.0285, 0.6211], ["O", 0.5803, 0.6294, 0.7264], ["Mg", 0.6071, 0.5157, 0.8428], ["O", 0.0036, 0.3477, 0.7822], ["O", 0.4703, 0.5215, 0.9629], ["O", 0.2368, 0.5319, 0.8125], ["Si", 0.8066, 0.2415, 0.6962], ["Si", 0.4143, 0.8161, 0.6794], ["Mg", 0.2676, 0.8753, 0.8898], ["Si", 0.5483, 0.0458, 0.7218], ["O", 0.5144, 0.0523, 0.8413], ["O", 0.6821, 0.3029, 0.6252], ["O", 0.3334, 0.8757, 0.6638], ["O", 0.7754, 0.5566, 0.8257], ["O", 0.3062, 0.6397, 0.9628], ["O", 0.7638, 0.7668, 0.9206], ["Si", 0.0918, 0.4955, 0.797], ["Si", 0.6987, 0.169, 0.6348], ["O", 0.5599, 0.2869, 0.9216], ["O", 0.5707, 0.0731, 0.9463], ["O", 0.3234, 0.1007, 0.7547], ["O", 0.1307, 0.6304, 0.7775], ["O", 0.7073, 0.1756, 0.7236], ["Si", 0.3696, 0.6094, 0.8334], ["Si", 0.322, 0.0551, 0.7871], ["O", 0.9475, 0.2478, 0.7085], ["O", 0.2849, 0.2665, 0.8898], ["O", 0.7945, 0.5346, 0.9191], ["O", 0.9844, 0.6448, 0.6677], ["Mg", 0.4901, 0.7802, 0.7315], ["Mg", 0.4882, 0.8814, 0.7885], ["Si", 0.7578, 0.6404, 0.9009], ["O", 0.073, 0.9834, 0.8855], ["O", 0.3961, 0.1532, 0.9642], ["Mg", 0.7992, 0.2482, 0.781], ["O", 0.839, 0.183, 0.6208], ["O", 0.7957, 0.8591, 0.7896], ["O", 0.5458, 0.9299, 0.6991], ["Mg", 0.1204, 0.7676, 0.8047], ["O", 0.8362, 0.171, 0.9653], ["O", 0.2115, 0.7075, 0.9166], ["Mg", 0.1632, 0.484, 0.6371], ["Si", 0.1358, 0.1624, 0.6334], ["Si", 0.0799, 0.0349, 0.6864], ["O", 0.7744, 0.0193, 0.922], ["O", 0.2109, 0.0406, 0.7027], ["Mg", 0.2253, 0.9493, 0.6502], ["O", 0.8319, 0.7978, 0.7398], ["O", 0.4948, 0.5345, 0.6259], ["O", 0.1688, 0.0263, 0.7979], ["O", 0.4503, 0.7897, 0.8292], ["O", 0.1909, 0.3603, 0.9626], ["Mg", 0.358, 0.6832, 0.8974], ["O", 0.1327, 0.2278, 0.7432], ["O", 0.0359, 0.2069, 0.8826], ["Si", 0.7875, 0.8926, 0.9415], ["O", 0.4642, 0.1205, 0.7104], ["O", 0.9679, 0.029, 0.7082], ["O", 0.3205, 0.5166, 0.9181], ["O", 0.3446, 0.6519, 0.6204]]}, "structure_after_r2scan": {"lattice_angstrom": [[9.567, 5.524, 0.0], [-9.567, 5.524, 0.0], [0.0, 0.0, 47.973]], "sites_fractional": [["Ga", 0.9981, 0.4979, 0.5827], ["Ga", 0.1652, 0.8296, 0.5838], ["Ga", 0.9973, 0.9996, 0.5834], ["Ga", 0.1686, 0.33, 0.582], ["Ga", 0.3345, 0.6659, 0.5822], ["Ga", 0.3287, 0.1613, 0.5866], ["Ga", 0.4994, 0.5005, 0.5878], ["Ga", 0.6667, 0.8322, 0.5849], ["Ga", 0.5091, 0.0027, 0.5861], ["Ga", 0.6677, 0.3277, 0.5875], ["Ga", 0.8329, 0.6646, 0.5842], ["Ga", 0.8349, 0.1667, 0.5833], ["N", 0.1671, 0.6653, 0.5703], ["N", 0.3359, 0.9981, 0.5734], ["N", 0.1671, 0.163, 0.5702], ["N", 0.3351, 0.4973, 0.5706], ["N", 0.5017, 0.8341, 0.5712], ["N", 0.4985, 0.3312, 0.5749], ["N", 0.6666, 0.6638, 0.5719], ["N", 0.8305, 0.997, 0.5709], ["N", 0.6682, 0.1677, 0.57], ["N", 0.83, 0.4965, 0.5716], ["N", 0.9996, 0.8334, 0.5711], ["N", 0.0035, 0.3345, 0.5706], ["Ga", 0.1669, 0.6667, 0.5301], ["Ga", 0.3346, 0.0004, 0.5317], ["Ga", 0.1671, 0.1659, 0.5302], ["Ga", 0.3344, 0.4996, 0.5304], ["Ga", 0.5011, 0.8347, 0.5308], ["Ga", 0.5002, 0.3335, 0.5325], ["Ga", 0.6663, 0.666, 0.5312], ["Ga", 0.8324, 0.9993, 0.5305], ["Ga", 0.6665, 0.1671, 0.5305], ["Ga", 0.8317, 0.4988, 0.5309], ["Ga", 0.9997, 0.8333, 0.5306], ["Ga", 0.0002, 0.3334, 0.5302], ["N", 0.0, 0.5, 0.5174], ["N", 0.1667, 0.8333, 0.5174], ["N", 0.0, 0.0, 0.5174], ["N", 0.1667, 0.3333, 0.5174], ["N", 0.3333, 0.6667, 0.5174], ["N", 0.3333, 0.1667, 0.5174], ["N", 0.5, 0.5, 0.5174], ["N", 0.6667, 0.8333, 0.5174], ["N", 0.5, 0.0, 0.5174], ["N", 0.6667, 0.3333, 0.5174], ["N", 0.8333, 0.6667, 0.5174], ["N", 0.8333, 0.1667, 0.5174], ["Ga", 0.0, 0.5, 0.4766], ["Ga", 0.1667, 0.8333, 0.4766], ["Ga", 0.0, 0.0, 0.4766], ["Ga", 0.1667, 0.3333, 0.4766], ["Ga", 0.3333, 0.6667, 0.4766], ["Ga", 0.3333, 0.1667, 0.4766], ["Ga", 0.5, 0.5, 0.4766], ["Ga", 0.6667, 0.8333, 0.4766], ["Ga", 0.5, 0.0, 0.4766], ["Ga", 0.6667, 0.3333, 0.4766], ["Ga", 0.8333, 0.6667, 0.4766], ["Ga", 0.8333, 0.1667, 0.4766], ["N", 0.1667, 0.6667, 0.4632], ["N", 0.3333, 1.0, 0.4632], ["N", 0.1667, 0.1667, 0.4632], ["N", 0.3333, 0.5, 0.4632], ["N", 0.5, 0.8333, 0.4632], ["N", 0.5, 0.3333, 0.4632], ["N", 0.6667, 0.6667, 0.4632], ["N", 0.8333, 1.0, 0.4632], ["N", 0.6667, 0.1667, 0.4632], ["N", 0.8333, 0.5, 0.4632], ["N", 0.0, 0.8333, 0.4632], ["N", 1.0, 0.3333, 0.4632], ["Ga", 0.1667, 0.6667, 0.4224], ["Ga", 0.3333, 1.0, 0.4224], ["Ga", 0.1667, 0.1667, 0.4224], ["Ga", 0.3333, 0.5, 0.4224], ["Ga", 0.5, 0.8333, 0.4224], ["Ga", 0.5, 0.3333, 0.4224], ["Ga", 0.6667, 0.6667, 0.4224], ["Ga", 0.8333, 1.0, 0.4224], ["Ga", 0.6667, 0.1667, 0.4224], ["Ga", 0.8333, 0.5, 0.4224], ["Ga", 0.0, 0.8333, 0.4224], ["Ga", 1.0, 0.3333, 0.4224], ["N", 0.0, 0.5, 0.4091], ["N", 0.1667, 0.8333, 0.4091], ["N", 0.0, 0.0, 0.4091], ["N", 0.1667, 0.3333, 0.4091], ["N", 0.3333, 0.6667, 0.4091], ["N", 0.3333, 0.1667, 0.4091], ["N", 0.5, 0.5, 0.4091], ["N", 0.6667, 0.8333, 0.4091], ["N", 0.5, 0.0, 0.4091], ["N", 0.6667, 0.3333, 0.4091], ["N", 0.8333, 0.6667, 0.4091], ["N", 0.8333, 0.1667, 0.4091], ["Ga", 0.0, 0.5, 0.3683], ["Ga", 0.1667, 0.8333, 0.3683], ["Ga", 0.0, 0.0, 0.3683], ["Ga", 0.1667, 0.3333, 0.3683], ["Ga", 0.3333, 0.6667, 0.3683], ["Ga", 0.3333, 0.1667, 0.3683], ["Ga", 0.5, 0.5, 0.3683], ["Ga", 0.6667, 0.8333, 0.3683], ["Ga", 0.5, 0.0, 0.3683], ["Ga", 0.6667, 0.3333, 0.3683], ["Ga", 0.8333, 0.6667, 0.3683], ["Ga", 0.8333, 0.1667, 0.3683], ["N", 0.1667, 0.6667, 0.355], ["N", 0.3333, 1.0, 0.355], ["N", 0.1667, 0.1667, 0.355], ["N", 0.3333, 0.5, 0.355], ["N", 0.5, 0.8333, 0.355], ["N", 0.5, 0.3333, 0.355], ["N", 0.6667, 0.6667, 0.355], ["N", 0.8333, 1.0, 0.355], ["N", 0.6667, 0.1667, 0.355], ["N", 0.8333, 0.5, 0.355], ["N", 0.0, 0.8333, 0.355], ["N", 1.0, 0.3333, 0.355], ["H", 0.3333, 1.0, 0.3337], ["H", 0.1667, 0.1667, 0.3337], ["H", 0.3333, 0.5, 0.3337], ["H", 0.5, 0.8333, 0.3337], ["H", 0.6667, 0.6667, 0.3337], ["H", 0.6667, 0.1667, 0.3337], ["H", 0.8333, 0.5, 0.3337], ["H", 0.0, 0.8333, 0.3337], ["H", 1.0, 0.3333, 0.3337], ["Ga", 0.0027, 0.5047, 0.9981], ["Ga", 0.1712, 0.8314, 0.0014], ["Ga", 0.9907, 0.9959, 0.9964], ["Ga", 0.1663, 0.3347, 0.9994], ["Ga", 0.3321, 0.6676, 0.0029], ["Ga", 0.3409, 0.1658, 0.9997], ["Ga", 0.4972, 0.503, 0.0], ["Ga", 0.6653, 0.84, 0.9994], ["Ga", 0.4919, 0.0116, 0.0], ["Ga", 0.6689, 0.3371, 0.9992], ["Ga", 0.8334, 0.6671, 0.0058], ["Ga", 0.8335, 0.169, 0.0017], ["N", 0.1656, 0.6645, 0.0155], ["N", 0.3276, 0.9996, 0.016], ["N", 0.166, 0.1623, 0.01], ["N", 0.3328, 0.5012, 0.0151], ["N", 0.4983, 0.8418, 0.0121], ["N", 0.5024, 0.3385, 0.0127], ["N", 0.6667, 0.6707, 0.0129], ["N", 0.8334, 0.0013, 0.014], ["N", 0.6645, 0.169, 0.0132], ["N", 0.837, 0.5029, 0.0142], ["N", 0.0023, 0.8355, 0.0121], ["N", 0.0015, 0.3379, 0.0131], ["Ga", 0.1659, 0.6656, 0.0549], ["Ga", 0.333, 0.9999, 0.0553], ["Ga", 0.1664, 0.1656, 0.0525], ["Ga", 0.3328, 0.4996, 0.0547], ["Ga", 0.4999, 0.8352, 0.0536], ["Ga", 0.5005, 0.3341, 0.0536], ["Ga", 0.6651, 0.667, 0.0543], ["Ga", 0.8339, 0.0001, 0.054], ["Ga", 0.6661, 0.1667, 0.054], ["Ga", 0.8346, 0.4991, 0.0546], ["Ga", 0.0022, 0.8357, 0.054], ["Ga", 0.0011, 0.3352, 0.0536], ["N", 0.0, 0.5, 0.0675], ["N", 0.1667, 0.8333, 0.0675], ["N", 0.0, 0.0, 0.0675], ["N", 0.1667, 0.3333, 0.0675], ["N", 0.3333, 0.6667, 0.0675], ["N", 0.3333, 0.1667, 0.0675], ["N", 0.5, 0.5, 0.0675], ["N", 0.6667, 0.8333, 0.0675], ["N", 0.5, 0.0, 0.0675], ["N", 0.6667, 0.3333, 0.0675], ["N", 0.8333, 0.6667, 0.0675], ["N", 0.8333, 0.1667, 0.0675], ["Ga", 0.0, 0.5, 0.1083], ["Ga", 0.1667, 0.8333, 0.1083], ["Ga", 0.0, 0.0, 0.1083], ["Ga", 0.1667, 0.3333, 0.1083], ["Ga", 0.3333, 0.6667, 0.1083], ["Ga", 0.3333, 0.1667, 0.1083], ["Ga", 0.5, 0.5, 0.1083], ["Ga", 0.6667, 0.8333, 0.1083], ["Ga", 0.5, 0.0, 0.1083], ["Ga", 0.6667, 0.3333, 0.1083], ["Ga", 0.8333, 0.6667, 0.1083], ["Ga", 0.8333, 0.1667, 0.1083], ["N", 0.1667, 0.6667, 0.1216], ["N", 0.3333, 1.0, 0.1216], ["N", 0.1667, 0.1667, 0.1216], ["N", 0.3333, 0.5, 0.1216], ["N", 0.5, 0.8333, 0.1216], ["N", 0.5, 0.3333, 0.1216], ["N", 0.6667, 0.6667, 0.1216], ["N", 0.8333, 1.0, 0.1216], ["N", 0.6667, 0.1667, 0.1216], ["N", 0.8333, 0.5, 0.1216], ["N", 0.0, 0.8333, 0.1216], ["N", 1.0, 0.3333, 0.1216], ["Ga", 0.1667, 0.6667, 0.1624], ["Ga", 0.3333, 1.0, 0.1624], ["Ga", 0.1667, 0.1667, 0.1624], ["Ga", 0.3333, 0.5, 0.1624], ["Ga", 0.5, 0.8333, 0.1624], ["Ga", 0.5, 0.3333, 0.1624], ["Ga", 0.6667, 0.6667, 0.1624], ["Ga", 0.8333, 1.0, 0.1624], ["Ga", 0.6667, 0.1667, 0.1624], ["Ga", 0.8333, 0.5, 0.1624], ["Ga", 0.0, 0.8333, 0.1624], ["Ga", 1.0, 0.3333, 0.1624], ["N", 0.0, 0.5, 0.1758], ["N", 0.1667, 0.8333, 0.1758], ["N", 0.0, 0.0, 0.1758], ["N", 0.1667, 0.3333, 0.1758], ["N", 0.3333, 0.6667, 0.1758], ["N", 0.3333, 0.1667, 0.1758], ["N", 0.5, 0.5, 0.1758], ["N", 0.6667, 0.8333, 0.1758], ["N", 0.5, 0.0, 0.1758], ["N", 0.6667, 0.3333, 0.1758], ["N", 0.8333, 0.6667, 0.1758], ["N", 0.8333, 0.1667, 0.1758], ["Ga", 0.0, 0.5, 0.2166], ["Ga", 0.1667, 0.8333, 0.2166], ["Ga", 0.0, 0.0, 0.2166], ["Ga", 0.1667, 0.3333, 0.2166], ["Ga", 0.3333, 0.6667, 0.2166], ["Ga", 0.3333, 0.1667, 0.2166], ["Ga", 0.5, 0.5, 0.2166], ["Ga", 0.6667, 0.8333, 0.2166], ["Ga", 0.5, 0.0, 0.2166], ["Ga", 0.6667, 0.3333, 0.2166], ["Ga", 0.8333, 0.6667, 0.2166], ["Ga", 0.8333, 0.1667, 0.2166], ["N", 0.1667, 0.6667, 0.2299], ["N", 0.3333, 1.0, 0.2299], ["N", 0.1667, 0.1667, 0.2299], ["N", 0.3333, 0.5, 0.2299], ["N", 0.5, 0.8333, 0.2299], ["N", 0.5, 0.3333, 0.2299], ["N", 0.6667, 0.6667, 0.2299], ["N", 0.8333, 1.0, 0.2299], ["N", 0.6667, 0.1667, 0.2299], ["N", 0.8333, 0.5, 0.2299], ["N", 0.0, 0.8333, 0.2299], ["N", 1.0, 0.3333, 0.2299], ["H", 0.3333, 1.0, 0.2512], ["H", 0.1667, 0.1667, 0.2512], ["H", 0.3333, 0.5, 0.2512], ["H", 0.5, 0.8333, 0.2512], ["H", 0.6667, 0.6667, 0.2512], ["H", 0.6667, 0.1667, 0.2512], ["H", 0.8333, 0.5, 0.2512], ["H", 0.0, 0.8333, 0.2512], ["H", 1.0, 0.3333, 0.2512], ["O", 0.045, 0.5669, 0.7162], ["O", 0.1474, 0.8549, 0.8681], ["O", 0.9518, 0.7305, 0.7749], ["Si", 0.007, 0.8559, 0.8656], ["Si", 0.8374, 0.0145, 0.7853], ["O", 0.6618, 0.8483, 0.9619], ["O", 0.7148, 0.0436, 0.7946], ["O", 0.2417, 0.4707, 0.723], ["O", 0.3081, 0.5798, 0.8652], ["O", 0.804, 0.2846, 0.92], ["Si", 0.1926, 0.6843, 0.9504], ["Si", 0.4963, 0.6757, 0.6344], ["O", 0.6509, 0.8027, 0.6234], ["O", 0.5562, 0.0271, 0.623], ["Si", 0.7379, 0.6858, 0.7121], ["Si", 0.8156, 0.7425, 0.7696], ["Si", 0.1838, 0.5535, 0.7047], ["O", 0.6666, 0.5952, 0.7724], ["Si", 0.0765, 0.0359, 0.818], ["O", 0.8105, 0.4288, 0.7775], ["O", 0.6052, 0.5356, 0.8871], ["O", 0.1332, 0.7981, 0.622], ["O", 0.4768, 0.5627, 0.828], ["O", 0.8322, 0.3918, 0.6861], ["Si", 0.5668, 0.2122, 0.8321], ["Si", 0.7394, 0.3829, 0.9314], ["Mg", 0.952, 0.5743, 0.7539], ["O", 0.9947, 0.5445, 0.818], ["O", 0.5003, 0.7138, 0.7677], ["O", 0.8662, 0.0739, 0.753], ["Si", 0.3422, 0.1412, 0.7235], ["Si", 0.8243, 0.4715, 0.8107], ["Si", 0.9747, 0.1456, 0.7279], ["O", 0.1651, 0.311, 0.6212], ["Si", 0.9201, 0.5518, 0.6945], ["Si", 0.5443, 0.9264, 0.8549], ["O", 0.3511, 0.0465, 0.9174], ["Si", 0.3298, 0.4991, 0.9507], ["O", 0.4734, 0.7172, 0.6656], ["O", 0.7331, 0.3012, 0.8223], ["O", 0.7467, 0.7365, 0.6813], ["Mg", 0.2185, 0.4098, 0.8866], ["O", 0.8631, 0.6707, 0.6229], ["O", 0.7226, 0.1508, 0.6675], ["Si", 0.7601, 0.1384, 0.937], ["O", 0.8219, 0.5892, 0.7139], ["O", 0.3627, 0.296, 0.7177], ["Si", 0.9967, 0.6555, 0.6338], ["O", 0.0149, 0.5265, 0.6214], ["O", 0.0414, 0.9102, 0.6651], ["O", 0.448, 0.873, 0.8827], ["O", 0.144, 0.1741, 0.6675], ["O", 0.5367, 0.3049, 0.8536], ["O", 0.9831, 0.0903, 0.8029], ["O", 0.8695, 0.7221, 0.8777], ["Mg", 0.8626, 0.0583, 0.881], ["O", 0.468, 0.1802, 0.8043], ["O", 0.7403, 0.3859, 0.9646], ["O", 0.3309, 0.9079, 0.7919], ["Mg", 0.8452, 0.8221, 0.6479], ["Si", 0.5288, 0.5888, 0.7595], ["O", 0.2359, 0.8296, 0.9665], ["Si", 0.1375, 0.1589, 0.8734], ["O", 0.5106, 0.955, 0.749], ["Si", 0.2807, 0.3594, 0.736], ["O", 0.3866, 0.4375, 0.7617], ["O", 0.2652, 0.1264, 0.6243], ["O", 0.9358, 0.9441, 0.96], ["Si", 0.4778, 0.1248, 0.9374], ["O", 0.6998, 0.9626, 0.8607], ["Mg", 0.4765, 0.3243, 0.8902], ["O", 0.9796, 0.8863, 0.8335], ["O", 0.0429, 0.56, 0.9615], ["O", 0.1745, 0.1486, 0.8412], ["O", 0.1487, 0.5019, 0.674], ["O", 0.3197, 0.7137, 0.7067], ["O", 0.9943, 0.0276, 0.6216], ["O", 0.573, 0.6195, 0.7247], ["Mg", 0.6015, 0.5138, 0.8437], ["O", 0.009, 0.3477, 0.7878], ["O", 0.4742, 0.5171, 0.9629], ["O", 0.2445, 0.5628, 0.8126], ["Si", 0.8045, 0.2399, 0.6948], ["Si", 0.4135, 0.8123, 0.6795], ["Mg", 0.2831, 0.8847, 0.8947], ["Si", 0.5495, 0.0445, 0.7213], ["O", 0.5355, 0.0618, 0.8436], ["O", 0.68, 0.301, 0.6248], ["O", 0.3344, 0.8718, 0.6631], ["O", 0.7647, 0.5593, 0.824], ["O", 0.311, 0.6367, 0.9635], ["O", 0.7628, 0.7615, 0.9217], ["Si", 0.0961, 0.5066, 0.7968], ["Si", 0.6966, 0.1671, 0.6344], ["O", 0.5694, 0.2863, 0.9233], ["O", 0.5907, 0.0683, 0.9417], ["O", 0.3418, 0.1109, 0.7561], ["O", 0.127, 0.6216, 0.7725], ["O", 0.7051, 0.1785, 0.722], ["Si", 0.3752, 0.6205, 0.8339], ["Si", 0.3383, 0.0554, 0.7876], ["O", 0.9453, 0.2473, 0.7074], ["O", 0.2794, 0.2625, 0.8894], ["O", 0.8001, 0.5361, 0.9183], ["O", 0.9865, 0.6462, 0.6672], ["Mg", 0.4892, 0.7799, 0.7316], ["Mg", 0.502, 0.8817, 0.7889], ["Si", 0.7537, 0.6372, 0.9012], ["O", 0.0183, 0.9963, 0.883], ["O", 0.4449, 0.1357, 0.9707], ["Mg", 0.807, 0.2491, 0.7867], ["O", 0.8381, 0.183, 0.6205], ["O", 0.7941, 0.853, 0.7876], ["O", 0.5456, 0.9266, 0.6988], ["Mg", 0.1244, 0.7719, 0.7955], ["O", 0.848, 0.1741, 0.9648], ["O", 0.2254, 0.7116, 0.9181], ["Mg", 0.1653, 0.4827, 0.6368], ["Si", 0.1395, 0.1606, 0.6339], ["Si", 0.0825, 0.0322, 0.6872], ["O", 0.7978, 0.0241, 0.9216], ["O", 0.2013, 0.0328, 0.7069], ["Mg", 0.2293, 0.9483, 0.6496], ["O", 0.8237, 0.794, 0.7371], ["O", 0.4949, 0.5328, 0.6256], ["O", 0.1781, 0.0116, 0.7974], ["O", 0.4647, 0.7996, 0.8306], ["O", 0.1961, 0.3586, 0.9621], ["Mg", 0.3727, 0.691, 0.8983], ["O", 0.1289, 0.2239, 0.7418], ["O", 0.0434, 0.2339, 0.8776], ["Si", 0.7943, 0.8923, 0.9418], ["O", 0.4574, 0.1106, 0.7096], ["O", 0.9607, 0.0268, 0.7061], ["O", 0.3297, 0.5197, 0.9182], ["O", 0.3458, 0.6507, 0.6202]]}, "definitions": "The barrier for holes is the channel's valence edge less the insulator's, and that for electrons is the insulator's conduction edge less the channel's. By our own rule, the glass's valence edge passes over one filled level for every 20 anions, which in oxides usually puts it 0.2 to 0.7 eV under the highest, and with nitrogen can put it further. Its conduction edge passes over up to as many empty levels that are spread over fewer than ten atoms.", "run_times": ["r²SCAN and HSE06 on the channel's crystal (4 atoms): 11 s on 16 vCPUs (Intel Xeon).", "melt, quench and vibrations of the glass with PET-MAD, 6 runs (119 atoms): 2,478 to 2,575 s each on 4 vCPUs (AMD EPYC).", "r²SCAN relaxation of the glass in the DFT code, 6 runs (119 atoms): 84 to 289 s each on 16 vCPUs (AMD EPYC).", "levels of the glass in the DFT code, once with HSE06 and twice with dielectric-dependent PBE0, 6 runs (119 atoms): 257 to 471 s each on 16 vCPUs (AMD EPYC, Intel Xeon).", "melt and quench of the insulator on the channel with PET-MAD, 10 runs (304 atoms): 686 to 1,648 s each on 16 vCPUs (AMD EPYC, Intel Xeon).", "r²SCAN relaxation of the stack in the DFT code, 10 runs (394 atoms): 387 to 840 s each on 16 vCPUs (Intel Xeon)."]}